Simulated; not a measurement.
{"formula": "Ba2IrSnN", "space_group": "P4/mmm", "property": "Mössbauer parameters", "of": {"nucleus": "193Ir"}, "method": {"name": "r²SCAN+rVV10", "program": "dft", "known_error": "These runs use's own PAW data, which differ from the ground state's."}, "notes": ["Spin–orbit coupling is left out, which can move the gradients at and beside Ir and Sn. In our tests it moved some heavy elements' by next to nothing, and Bi's in Bi₂Se₃ by over half."], "values": {"sites": {"Ir": {"isomer_shift_mm_per_s": 1.84, "quadrupole_splitting_mm_per_s": -9.68, "Vzz_1e21_V_per_m2": -62.8, "asymmetry": 0, "Vzz_axis": "along c (towards a neighbouring N)"}}}, "structure": {"cell": {"a": 6.019, "c": 3.725}, "sites": [["Ba", "2e", 0, 0.5, 0.5], ["Ir", "1a", 0, 0, 0], ["Sn", "1c", 0.5, 0.5, 0], ["N", "1b", 0, 0, 0.5]], "relaxed_in": "r²SCAN+rVV10", "starting_structure": "a calculated one from the Alexandria database"}, "ground_state": {"method": "r²SCAN+rVV10", "program": "dft", "energy_above_hull_meV_per_atom": 145, "magnetic_order": "none"}, "notes_on_the_results": {"notes": ["The parameters are for atoms at rest. Velocities are for the γ ray of 73 keV. The splitting has the sign of eQVzz, for the ground level's tabulated quadrupole moment Q of +751 mb (Stone, IAEA, INDC(NDS)-0833, 2021).", "By Löwdin's projections in the DFT code, Ir's d orbitals hold 7.72 electrons, and dxy + dx²−y² − (dxz + dyz)/2 − dz² is +1.00, with z along the axis of Vzz. These counts move charge from anions to cations, so they compare only between sites with like neighbours, and to about 0.03 electron. A positive imbalance makes Vzz more positive, but uneven p orbitals, which aren't counted, often outweigh it.", "The isomer shift is against Ir metal, from the density at the nucleus by a straight line that is fitted to the measured shifts of 7 sites. So few sites make the known error itself unsure, and five of them are complex ions, which we calculated in salts of our own choice."]}, "run_times": {"this_property": ["r²SCAN+rVV10 single point with electric field gradients (5 atoms, 2,940 k-points): 53 s on 4 vCPUs (Intel Xeon).", "r²SCAN+rVV10 single point with electric field gradients on a coarser k-mesh as a check (5 atoms, 1,408 k-points): 26 s on 4 vCPUs (Intel Xeon).", "r²SCAN+rVV10 single point (5 atoms, 648 k-points): 22 s on 4 vCPUs (Intel Xeon).", "Together these used 6.7 vCPU-minutes."]}}